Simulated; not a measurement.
{"formula": "K2ZrGe2O7", "space_group": "C2/c", "property": "orbital make-up of the electronic states", "method": {"name": "r²SCAN, with Löwdin's projections of the states", "program": "our DFT code", "known_error": "In our tests on 61 crystals, our DFT code and VASP agreed within 0.05 eV on a centre and 1 point on a share nine times in ten, but another choice of orbitals often changes a share by 10 to 60% of itself, and typically moves a centre by 0.1 eV, or by 0.3 for an early metal's d and 0.7 for a metal's p."}, "notes": ["Our DFT code projects the states on free atoms' orbitals, made orthogonal by Löwdin's method, and our own script averages over energy, so counts and shares are approximate.", "A shell's centre is the mean energy of the middle 80% of its filled states, over all its element's atoms, and its marks are the means around their 10% and 90% points. Its count includes its share of the bonds, so a formally empty shell has one too.", "What a shell has below the lowest energy that is counted, as in the 2s bands of N, O and F, is left out, so its count can be short.", "Energies are from the valence-band top, and states are counted down to −12 eV, or −17 for K 3p and Ge 4s. A shell may have gaps between its marks, so its centre is a mean and needn't be a level. Weight in a distant band can pull a mark far out, and the centre too.", "The shares of the highest filled and the lowest empty state are means over any states that are degenerate with them. Those within 0.3 eV can differ, since a flatter band nearby can outweigh that state.", "The remaining notes are on the crystal's structure and ground state.", "The gap in r²SCAN is typically 20 to 30% too narrow, by our tests."], "caution": "Some of these results are doubtful; see the notes after them.", "structure": {"cell": {"a": 9.992, "b": 5.56, "c": 12.964, "beta": 105.21}, "sites": [["K", "8f", 0.1502, 0.2088, 0.6795], ["Zr", "4c", 0.25, 0.25, 0], ["Ge", "8f", 0.0363, 0.2811, 0.3781], ["O", "4e", 0, 0.1391, 0.25], ["O", "8f", 0.1221, 0.4488, 0.8716], ["O", "8f", 0.1268, 0.3404, 0.1022], ["O", "8f", 0.1319, 0.0599, 0.4587]], "relaxed_in": "r²SCAN", "starting_structure": "a measured one from the Crystallography Open Database"}, "values": {"filled_shells": {"K 3p": {"electrons_per_atom": 6.0, "centre_eV": -11.28, "lower_mark_eV": -11.4, "upper_mark_eV": -11.2}, "Zr 4d": {"electrons_per_atom": 1.7, "centre_eV": -2.71, "lower_mark_eV": -5.1, "upper_mark_eV": -1.2}, "Ge 4s": {"electrons_per_atom": 0.5, "centre_eV": -6.61, "lower_mark_eV": -7.4, "upper_mark_eV": -5.3}, "Ge 4p": {"electrons_per_atom": 1.0, "centre_eV": -3.56, "lower_mark_eV": -4.8, "upper_mark_eV": -1.8}, "O 2p": {"electrons_per_atom": 5.1, "centre_eV": -1.76, "lower_mark_eV": -4.7, "upper_mark_eV": -0.3}}, "shares_within_0.3_eV_of_the_valence_band_top_percent": {"O 2p": 97, "Zr 4d": 1, "the rest": 2}, "shares_within_0.3_eV_of_the_conduction_band_bottom_percent": {"Ge 4s": 15, "Zr 4d": 13, "O 2p": 11, "Ge 4p": 3, "the rest": 58}, "shares_of_the_highest_filled_state_percent": {"O 2p": 98, "the rest": 1}, "shares_of_the_lowest_empty_state_percent": {"Ge 4s": 14, "O 2p": 9, "Zr 4d": 9, "Ge 4p": 2, "the rest": 66}}, "ground_state": {"method": "r²SCAN", "program": "our DFT code", "energy_above_hull_meV_per_atom": 0, "magnetic_order": "none"}, "notes_on_the_results": {"notes": ["The highest energy at which K 3p holds most of the states is −11.16 eV, and the next band begins 3.65 eV above that.", "The rest of the states lies in shells that aren't named, such as most elements' outer s, or in no orbital, as between the atoms. At the conduction-band bottom it is so large that the named shells are a poor description. Most metals' empty p shells aren't projected on, so their neighbours' counts and shares take in part of that weight."]}, "run_times": {"this_property": ["Our DFT code, r²SCAN single point with density of states (24 atoms, 6×6×6 k-mesh, 12×12×12 k-mesh for the density of states): 1.8 min on 16 vCPUs (AMD EPYC)."]}}